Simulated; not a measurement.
{"formula": "Fe3Pd13", "space_group": "Amm2", "property": "relaxed structure and formation energy", "method": {"name": "r²SCAN", "program": "dft", "known_error": "On magnetic metals in our tests, it missed measured formation enthalpies by 0.08 eV per atom and volumes by 2% on average. Its competing phases and elements may have used one too. Put on one zero, their energies agreed within 0.13 meV per atom in nine of ten, but about one magnetic run in fifty ended in another state."}, "notes": ["A learned potential took the relaxation's first steps, and DFT finished it. No distortion of lower symmetry was looked for, except any that an order of spins or orbitals brings, so the crystal may be unstable against one.", "The hull is built from a list of measured and predicted phases of these elements, in the same method. Most of those were relaxed by a learned potential and then loosely by DFT, which in a few left the potential's cell as it was.", "In our tests the cohesive energies of 22 transition metals missed by 0.4 eV per atom on average, and a compound carries its elements' errors in proportion.", "The states at the Fermi level are averaged over about 0.1 eV.", "A label such as Fe1 counts that element's sites, in the structure's order.", "The formation energy is relative to ferromagnetic bcc Fe and fcc Pd (ferromagnetic in r²SCAN, unlike the real metal; the moments lower it by about 10 meV per atom).", "Our list of phases has no other structure of this formula, so none was compared.", "r²SCAN puts the magnetic metals Cr, Fe and Co too low in energy beside many of their compounds, so one that has been made can seem unstable, most of all where that element is among its competing phases. In our tests, the formation energies of CoSb, Co₂P, Zr₂Co, HfCo₂, FeGe, FeSi and Cr₃Si lay about 0.1 to 0.2 eV per atom above measured ones, but those of Pt's alloys with Cr or Fe (CrPt₃, FePt, FePt₃ and Fe₃Pt) lay about as far below.", "r²SCAN can give a metal moments that are too large, or that the real one lacks, and can choose the wrong order."], "values": {"formation_energy_eV_per_atom": -0.126, "energy_above_hull_meV_per_atom": 17, "cohesive_energy_eV_per_atom": 4.33, "band_gap_eV": 0.0, "states_at_fermi_level_per_eV_per_atom": 0.61, "unenhanced_sommerfeld_coefficient_mJ_per_K2_per_mol_of_atoms": 1.43, "density_g_per_cm3": 11.06, "volume_Å3_per_atom": 14.56, "magnetic_order": "ferromagnetic", "kind_of_order_is_decided_in_this_method": true, "net_moment_μB_per_formula_unit": 14.42, "dimensions_of_bonding": 3, "is_polar": true, "nearest_neighbours_Å": {"Fe–Pd": 2.6, "Pd–Pd": 2.66}, "neighbours": {"Fe1": "10 Pd at 2.60 to 2.82 Å and 2 Fe at 2.97 Å [cuboctahedron]", "Fe2": "11 Pd at 2.64 to 2.77 Å and 1 Fe at 2.97 Å [cuboctahedron]", "Pd1 and Pd2": "10 Pd at 2.66 to 2.85 Å and 2 Fe at 2.72 to 2.77 Å [cuboctahedron]", "Pd3 and Pd6": "2 Fe at 2.64 to 2.65 Å and 10 Pd at 2.72 to 2.82 Å [cuboctahedron]", "Pd4": "1 Fe at 2.60 Å and 11 Pd at 2.71 to 2.84 Å [cuboctahedron]", "Pd5": "4 Fe (2 at 2.65, 1 at 2.70 and 1 at 2.82 Å) and 8 Pd at 2.66 to 2.85 Å [cuboctahedron]", "Pd7": "3 Fe (1 at 2.64, 1 at 2.75 and 1 at 2.76 Å) and 9 Pd at 2.68 to 2.80 Å [cuboctahedron]"}, "lowest_mixture_of_other_formulas": [{"formula": "FePd5", "space_group": "Cmmm", "share_of_atoms": 0.625, "formation_energy_eV_per_atom": -0.135, "structure_is_from": "Alexandria"}, {"formula": "Fe2Pd7", "space_group": "Fmmm", "share_of_atoms": 0.375, "formation_energy_eV_per_atom": -0.157, "structure_is_by_analogy": true}], "energy_above_that_mixture_meV_per_atom": 17}, "structure": {"cell": {"a": 7.696, "b": 7.646, "c": 7.918}, "sites": [["Fe", "2a", 0, 0, 0], ["Fe", "4c", 0.2609, 0, 0.2768], ["Pd", "2a", 0, 0, 0.5184], ["Pd", "2b", 0.5, 0, 0.0245], ["Pd", "2b", 0.5, 0, 0.5183], ["Pd", "4c", 0.2399, 0, 0.7696], ["Pd", "4d", 0, 0.2255, 0.2617], ["Pd", "4e", 0.5, 0.2477, 0.2713], ["Pd", "8f", 0.2445, 0.2418, 0.0205]], "relaxed_in": "r²SCAN", "before_relaxation": {"source": "a calculated one from the Alexandria database", "space_group": "Amm2", "cell": {"a": 7.735, "b": 7.758, "c": 7.965}, "sites": [["Fe", "2a", 0, 0, 0], ["Fe", "4c", 0.2595, 0, 0.2749], ["Pd", "2a", 0, 0, 0.5154], ["Pd", "2b", 0.5, 0, 0.0229], ["Pd", "2b", 0.5, 0, 0.5157], ["Pd", "4c", 0.2401, 0, 0.7682], ["Pd", "4d", 0, 0.2276, 0.2607], ["Pd", "4e", 0.5, 0.2475, 0.2692], ["Pd", "8f", 0.2447, 0.2423, 0.0188]]}}, "notes_on_the_results": {"notes": ["The relaxed crystal is itself among the listed phases, one from Alexandria."]}, "run_times": {"relaxation_and_ground_state": ["The learned potential PET-OMat, first guess at the structure, which DFT may not use (16 atoms): 7 s on 4 vCPUs (Intel Xeon).", "r²SCAN single point, 16 runs: from 24 s (16 atoms, 36 k-points, spin-polarised) to 8.8 min (64 atoms, 48 k-points, spin-polarised, light settings) on 4 vCPUs, summing to 53 min.", "r²SCAN single point, 4 runs (spin-polarised): from 17 s (16 atoms, 192 k-points, light settings) to 54 s (32 atoms, 96 k-points, light settings) on 16 vCPUs (AMD EPYC), summing to 2.4 min.", "r²SCAN single point (32 atoms, 210 k-points, spin-polarised): 7 s on one H100 GPU.", "r²SCAN relaxation (16 atoms, 192 k-points, spin-polarised, 4 steps): 2.5 min on 4 vCPUs (Intel Xeon 6975P-C).", "r²SCAN relaxation (16 atoms, 392 k-points, spin-polarised, 4 steps): 6 s on one H100 GPU.", "r²SCAN single point (16 atoms, 192 k-points, spin-polarised, light settings): 5.8 min on 4 vCPUs (Intel Xeon Platinum 8259CL).", "r²SCAN single point with band energies (16 atoms, 392 k-points, bands at 154 k-points, spin-polarised): 6 s on one H100 GPU.", "Together these used 4.7 vCPU-hours and 19 s of an H100."]}}